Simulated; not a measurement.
{"formula": "GaAlO3", "space_group": "R32", "property": "point defect", "of": {"defect": "Mg on Ga's site"}, "method": {"name": "r²SCAN supercell at one k-point, searched from several starting structures in PBEsol, relaxed in VASP, given its energies by single points in our DFT code, corrected for its size, and set against HSE06's band edges, with VASP's changes of energy in a larger supercell of 190 atoms", "program": "VASP 6.6.1 for the supercells' structures, with our DFT code for their energies, our DFT code for the band edges and the permittivity, and pydefect 0.10.1 for the correction", "known_error": "Twenty-four acceptors' levels were 0.26 eV from measured ones on average, and mostly too deep, and localised holes were up to 0.8 eV too deep; formation energies were 0.5 eV off for Schottky and Frenkel pairs, nearly all in halides, and a like calculation of neutral oxygen vacancies was 0.8 eV off; those tests had no larger supercell, with which 21 acceptors' error fell from 0.22 to 0.16 eV. All those tests but the oxygen vacancies' had VASP's energies for the supercells, and not our DFT code's. The cells weren't relaxed again in our DFT code, which would usually change the energies only slightly. A capture's relaxation and emission peak are more sensitive to that."}, "notes": ["Charges from +1 to −1 were calculated, in a supercell of 80 atoms whose images lie 9.8 Å apart. There, at one mean-value k-point, away from Γ, VASP relaxed 14 defect structures with PBEsol, and then, with r²SCAN, the best at each charge that the defect held. A relaxation stops, often at its first step in the second functional, once it is predicted to gain under 4 meV more in the first or 8 meV in the second, and that gain is counted. One that runs out of steps may have up to 50 meV left. The size correction (after Kumagai and Oba) uses a static permittivity of 10.7 to 14.9 by axis.", "The remaining notes are on the crystal's structure and ground state.", "The gap in r²SCAN is typically 20 to 30% too narrow, by our tests."], "caution": "Some of these results are doubtful; see the notes after them.", "structure": {"cell": {"a": 4.876, "c": 13.212}, "sites": [["Ga", "6c", 0, 0, 0.1043], ["Al", "6c", 0, 0, 0.3971], ["O", "9d", 0.3165, 0, 0], ["O", "9e", 0.7055, 0, 0.5]], "relaxed_in": "r²SCAN", "starting_structure": "an ordered model of a disordered alloy, made by putting other elements into a structure from the Materials Project or the Crystallography Open Database and relaxing it with the learned potential PET-OMat"}, "values": {"host_band_gap_eV": 6.02, "stable_charges": [0, -1], "further_charges_may_be_stable": true, "transition_levels": [{"charges": "0/-1", "above_valence_band_eV": 1.33, "below_conduction_band_eV": 4.69, "kind": "hole localised at the defect"}], "formation_energy_with_fermi_level_at_valence_band_top_eV": {"+1": null, "0": 2.05, "-1": 3.38}, "formation_energy_with_fermi_level_in_mid_gap_eV": 0.37, "growth_for_these_energies": {"favours_the_defect": "most", "chemical_potentials_from_elements_at_0_K_eV": {"Mg": -5.29, "Ga": -3.57}, "in_equilibrium_with": ["the phases into which the crystal would decompose, in its place", "O₂ gas at 1000 K and 1 bar", "solid Al₂O₃ from the Materials Project", "solid MgGaAlO₄ from OQMD"]}, "unpaired_electrons": {"0": 1, "-1": 0}, "capture_of_a_carrier": {"charge_before": 0, "captures": "electron", "zero_phonon_line_eV": 4.69, "relaxation_energy_eV": 1.4, "mean_phonon_energy_meV": 68, "huang_rhys_factor": 20.6, "classical_barrier_to_nonradiative_capture_eV": 1.94, "emission_peak_if_radiative_eV": 3.3, "emission_width_at_300_K_eV": 0.78}}, "ground_state": {"method": "r²SCAN", "program": "our DFT code", "energy_above_hull_meV_per_atom": 20, "magnetic_order": "none"}, "notes_on_the_results": {"notes": ["Aligned by the mean electrostatic potential, HSE06's valence-band top lies 0.85 eV below r²SCAN's, and its conduction-band bottom 0.22 eV above r²SCAN's, whose gap is 4.96 eV with the supercell's settings. Unless it is said below, a deep level stays put while those edges move, so its depth changes by that edge's shift.", "The formation energies and levels are from single points in our DFT code with r²SCAN, at the same k-point, on the structures that VASP relaxed: the perfect cell's and the defect's at charges of +1 and −1, and also as the trapped hole distorts it. The elements' energies are our DFT code's too, as the chemical potentials are. The structures, the spins, the orbitals that decide which states count, the changes in the larger supercell and the relaxation that follows a capture are VASP's. So are r²SCAN's own gap and band edges above, and the energy by which the perfect crystal traps a carrier, which therefore compares only roughly with the energies here.", "With r²SCAN, VASP also relaxed the states that are stable or nearly so in a larger supercell, of 190 atoms whose images lie 13.0 Å apart, and corrected them likewise. That changed their energies by +0.07 eV at +1, −0.01 eV at 0 with the hole trapped and −0.02 eV at −1. The results include those changes, while the structures, the relaxation that follows a capture and any other state's energy are the first cell's. Counting from the valence-band top, the first cell alone gave (0/−1) at 1.34 eV.", "At the level (0/−1) the hole is localised on a single O (one with 2 Al, 1 Ga and 1 Mg neighbours). Its energy is taken from the orbital that it empties, in the distorted cell with that orbital filled, since r²SCAN would spread it out, and moves with the valence-band top from r²SCAN to HSE06. It isn't known whether the defect can turn positive, since no starting structure put a second hole into the first one's distortion.", "At a charge of −1, it has 6 O at 1.97 to 2.12 Å, where Ga had 6 O at 1.91 to 2.07 Å. At a charge of 0 the defect has the localised hole. 76% of its orbital is on one O, with 7% on another O nearby. The first O's 2 bonds to Al, of 1.84 Å, lengthen by 0.07 Å, its bond to Ga, of 2.03 Å, lengthens by 0.20 Å, and its bond to Mg, of 2.12 Å, lengthens by 0.21 Å.", "At a charge of +1 it or the atoms near it can rearrange, but the best such structure that was found didn't come out stable: it has 6 O at 1.88 to 2.23 Å, where Ga had 6 O at 1.91 to 2.07 Å, and one O atom has moved 0.9 Å off its site.", "These energies put the crystal 20 meV per atom above its competing phases of other formulas, which is within the functional's error, so it is taken as level with them, which narrows the chemical potentials' range or fixes them.", "At a charge of 0 the defect can capture an electron from the conduction-band bottom, which frees 4.69 eV. The atoms then move, by 1.8 amu^½ Å in mass-weighted distance, and give 1.40 eV to phonons, so the emission peaks at 3.30 eV. Of that relaxation, 0.41 eV is the correction for the cell's size, mostly for the ions' polarisation beyond it. The motion and its forces are only those within the cell. By the forces that set off that motion, the phonons' mean energy is 68 meV, and so the Huang–Rhys factor is 21. That makes the band 0.72 eV wide at half its height in the cold, and 0.78 eV at 300 K. The two states' parabolas cross 1.9 eV up, which is the classical barrier to capture without light. Any error in HSE06's gap passes into these energies. Stiff modes rule the phonons' mean energy, so the Huang–Rhys factor is a lower bound. In our tests in GaN, this method's emission peaks were 0.15 to 0.9 eV too low.", "By this method a hole also traps itself in the perfect crystal, by 0.76 eV, so no more than the rest of its depth binds it to the defect.", "O₂ is taken as no richer than at 1000 K and 1 bar, and all else is at 0 K. With the Fermi level less than 2.64 eV below the conduction-band bottom its energy is below zero, so it would form until it had pushed the Fermi level back.", "Only the nearest neighbours are listed, so longer bonds may be left out. HSE06 often makes so wide a gap too narrow, by a few tenths of an eV or, in the widest, by over 2 eV, so levels may lie further from one edge or both than is given, and one just inside the true gap may be missed. The edges' error also passes into the formation energies of charged states, and of those with a shallow or localised carrier.", "With two or more holes, this defect may have a lower structure than the search found, since two O atoms can then bond, and not every pair was tried. So the values that this is likeliest to change aren't given, and the others are for the structures that were found."]}, "run_times": {"this_property": ["Our DFT code, r²SCAN single point, 5 runs: from 5 s (10 atoms, 100 k-points) to 19 s (80 atoms, 1 k-point, charged cell) on 4 vCPUs, summing to 77 s.", "Our DFT code, HSE06 single point with band energies (10 atoms, 4×4×4 k-mesh, bands at 3 k-points): 18 s on 16 vCPUs (AMD EPYC).", "Our DFT code, r²SCAN single point with band energies, 2 runs (10 atoms, 6×6×6 k-mesh): 8 s (bands at 4 k-points) and 9 s (bands at 18 k-points) on 4 vCPUs.", "Our DFT code, r²SCAN DFPT Γ-point phonons, permittivity and Born charges with their ground state (10 atoms, 100 k-points, further k-points of its own for the field's response): 11 s on 16 vCPUs (AMD EPYC).", "pydefect, finite-size charge corrections, 23 runs: 1 to 4 s each on 4 vCPUs (AMD EPYC), summing to 54 s.", "Its runs, timed or not, include those on the perfect crystal, and any on an element, but not those behind its hull of competing phases."]}}